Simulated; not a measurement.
{"formula": "Dy2Pd2In", "space_group": "P4/mbm", "property": "electric field gradients and quadrupole couplings", "method": {"name": "r²SCAN", "program": "our DFT code", "known_error": "In our tests on 74 crystals, 83 quadrupole couplings of various elements lay typically 10% from the measured ones, and within 25% four times in five, though small ones can be far off."}, "notes": ["The gradients are for atoms at rest. Vzz is the tensor's principal value of largest size. A coupling is the size of eQVzz/h, for the isotope's tabulated quadrupole moment Q (Stone, IAEA, INDC(NDS)-0833, 2021).", "Spin–orbit coupling is left out, which can move the gradients at and beside In. In our tests it moved some heavy elements' by next to nothing, and Bi's in Bi₂Se₃ by over half.", "The gradient at Pd is what is left of large parts that cancel. In our repeats of gradients over 0.3 × 10²¹ V/m² that passed our other checks, our DFT code's and VASP's sizes differed by over a quarter at 3 of 36 sites of Pd and 12 of 55 of Pt.", "In our tests on five metals of lanthanides with 4f in the core, each relaxed in both codes, our DFT code's and VASP's gradients at atoms other than the lanthanide and Pt differed by up to a quarter, and small ones and their asymmetries by more.", "Any hyperfine field from the 4f moments of Dy is left out.", "The remaining notes are on the crystal's structure and ground state.", "Dy is calculated as trivalent, with its 4f electrons held in the core, so their moment and levels are left out. Its PAW file is pslibrary's, regenerated with an added f projector that was set by agreement with VASP."], "caution": "Some of these results are doubtful; see the notes after them.", "structure": {"cell": {"a": 7.695, "c": 3.665}, "sites": [["Dy", "4g", 0.1741, 0.6741, 0], ["Pd", "4h", 0.3724, 0.8724, 0.5], ["In", "2b", 0, 0, 0.5]], "relaxed_in": "r²SCAN", "starting_structure": "a calculated one from the Materials Project"}, "values": {"sites": {"Dy": {"Vzz_1e21_V_per_m2": null}, "Pd": {"Vzz_1e21_V_per_m2": 12.1, "asymmetry": 0.3, "isotope": "105Pd", "quadrupole_coupling_size_MHz": 193, "highest_NQR_line_MHz": 57.0}, "In": {"Vzz_1e21_V_per_m2": 8.71, "asymmetry": 0.0, "Vzz_axis": "along c", "isotope": "115In", "quadrupole_coupling_size_MHz": 163, "highest_NQR_line_MHz": 27.1}}}, "ground_state": {"method": "r²SCAN", "program": "our DFT code", "energy_above_hull_meV_per_atom": 0, "magnetic_order_without_4f_moments": "none"}, "notes_on_the_results": {"notes": ["In 10²¹ V/m², Vzz comes out as +7.39 (asymmetry 0.30) at Dy. That isn't given as a value, since the 4f electrons are frozen as a round shell, which leaves out their own gradient.", "By Löwdin's projections, In's p orbital along the axis of Vzz holds 0.71 electrons, and the two across it 0.86 each on average. These counts move charge from anions to cations, so they compare only between sites with like neighbours, and to about 0.03 electron. In our tests an imbalance of under 0.2 electron followed the gradient poorly.", "At Pd, a coarser mesh of k-points may change the gradient by up to a quarter, or by 0.04 × 10²¹ V/m² where it is small.", "The remaining notes are on the crystal's structure and ground state.", "Learned potentials relaxed some other structures of this formula and put them higher, and DFT didn't calculate them, so one may still be lower."]}, "run_times": {"this_property": ["Our DFT code, r²SCAN single point with electric field gradients, 2 runs (10 atoms): 11 s (882 k-points) and 19 s (1,782 k-points) on 16 vCPUs (AMD EPYC).", "Our DFT code, r²SCAN single point (10 atoms, 400 k-points): 32 s on 4 vCPUs (AMD EPYC).", "Together these used 10 vCPU-minutes."]}}